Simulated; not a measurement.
{"formula": "SrRuTaO6", "space_group": "P312", "property": "magnetic ordering temperature, exchange couplings and magnons", "method": {"name": "r²SCAN fit to collinear orders' energies, with a classical Monte Carlo", "program": "The DFT code and UppASD 6.0.2", "known_error": "On insulators in our tests, it came within a quarter of the measured ordering temperature for 8 of 17, and was mostly too high."}, "notes": ["These values belong to the calculated collinear order, which may well not be the real one, and another order would have others.", "The couplings are from the energies of collinear orders, with the relaxed crystal held. 16 runs were made, in cells of up to 36 atoms. The k-meshes have 18 to 48 points.", "The model leaves out anisotropy, which can hold a collinear order against a small gain.", "The Curie–Weiss temperature is much rougher than an ordering temperature, and can have the wrong sign where couplings compete.", "A coupling's neighbours are the number of such pairs that an atom of its first site has, on average.", "With the same couplings, quantum spins S would have mean-field and Curie–Weiss temperatures (S + 1)/S times as large as these classical ones.", "The values leave out spin–orbit coupling.", "The remaining notes are on the crystal's structure and ground state.", "The magnetic orders were compared without spin–orbit coupling, which is strong on Ru, and can change which is lowest.", "r²SCAN can choose the wrong magnetic order, or give one to a crystal that really has none."], "caution": "Some of these results are doubtful; see the notes after them.", "structure": {"cell": {"a": 5.239, "c": 5.355}, "sites": [["Sr", "1a", 0, 0, 0], ["Ru", "1d", "1/3", "2/3", 0.5], ["Ta", "1f", "2/3", "1/3", 0.5], ["O", "6l", 0.0046, 0.3794, 0.297]], "relaxed_in": "r²SCAN", "starting_structure": "a calculated one from the Alexandria database"}, "values": {"neel_temperature_K": null, "mean_field_temperature_K": null, "curie_weiss_temperature_K": -71, "model_keeps_the_order": false, "magnon_bandwidth_meV": null, "mean_spins_with_what_they_induce_μB": {"Ru": 3.0}, "chief_couplings": [{"pair": "Ru–Ru", "distance_Å": 5.24, "neighbours": 6, "spins": "67% opposed", "J_meV": -2.4}, {"pair": "Ru–Ru", "distance_Å": 5.36, "neighbours": 2, "spins": "opposed", "J_meV": -1.08}, {"pair": "Ru–Ru", "distance_Å": 7.49, "neighbours": 6, "spins": "33% opposed", "J_meV": -0.31}]}, "ground_state": {"method": "r²SCAN", "program": "dft", "energy_above_hull_meV_per_atom": 51, "magnetic_order": "antiferromagnetic"}, "notes_on_the_results": {"notes": ["They are fitted to E = −Σ J e·e over pairs of unit vectors, so a positive J favours parallel spins. There are 5 couplings, out to 9.1 Å, which take in those of longer bonds. Of the couplings, 2 are too small to tell from none, and taken as none. The fit misses the energies by 0.02 meV per spin, where those energies span 12 meV per spin.", "All of one atom's couplings add up to: Ru +6.33 meV. In such a sum each counts as positive where it favours this order. In the model, parallel spins lie 12 meV per spin above this order, with the structure held.", "Cooled in UppASD, the model ends in a spiral or canted state, 1.4 meV per spin below this order. That gain is 31.1% of the cooled state's energy. In that state the Ru–Ru pairs at 5.24 Å that are parallel in this order have a mean cosine of −0.50, and the Ru–Ru pairs at 5.24 Å that are opposed in this order have a mean cosine of −0.50.", "In a classical Monte Carlo (UppASD) the cooled state orders at 20 K, against 36 K in mean field. Since that state isn't the collinear order that was calculated, neither of its temperatures is given as a value.", "The remaining notes are on the crystal's structure and ground state.", "A non-collinear magnetic order, of which none was calculated, is likely to be lower.", "Without a U, the gap in r²SCAN of a compound with moments on an open d shell can be several times too narrow."]}, "run_times": {"this_property": ["r²SCAN single point, 6 runs (18 atoms, spin-polarised): from 16 s (48 k-points) to 27 s (36 k-points) on 4 vCPUs (AMD EPYC), summing to 2.1 min.", "r²SCAN single point, 10 runs (36 atoms, spin-polarised): from 11 s (18 k-points) to 30 s (24 k-points) on 16 vCPUs (AMD EPYC), summing to 3.3 min.", "UppASD, classical Heisenberg Monte Carlo temperature scan with the model's ground state (2 spins and 14 couplings per cell, supercells of some thousands of spins): 23 s on 16 vCPUs (Intel Xeon).", "Together these used 68 vCPU-minutes."]}}